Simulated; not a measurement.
{"material": "amorphous Fe₃₉B₃₃Co₂₈", "nominal_atomic_percent": {"B": 33.0, "Co": 28.0, "Fe": 39.0}, "how_its_cells_were_made": "The learned potential PET-OMat-S 1.0 cooled 4 melts of about 100 atoms (starting temperature 2600 to 2700 K) at 70 to 76 K/ps, with its pressure corrected to DFT's, to 45% of their starting temperature, and then to 300 K in a few ps. VASP, in r²SCAN at one k-point, with collinear spin from a ferromagnetic start, then relaxed each glass's atoms and volume at 0 K. So fast a quench leaves more disorder than a real glass has, and the composition may really crystallise or unmix.", "cell": "Number 4 of 4. One cell's values scatter about the glass's.", "atoms_in_the_cell": {"B": 34, "Co": 28, "Fe": 40}, "structure": {"method": "A learned potential's quench, relaxed in r²SCAN by VASP.", "cubic_cell_side_angstrom": 9.846, "positions_angstrom": {"B": [[5.31, 5.44, 5.11], [8.23, 9.76, 0.03], [5.57, 8.93, 1.8], [2.35, 0.63, 6.21], [8.64, 1.37, 2.8], [4.67, 7.63, 8.56], [3.54, 3.19, 4.35], [5.12, 2.14, 7.27], [0.48, 2.32, 9.03], [6.33, 7.68, 7.78], [0.5, 7.96, 5.25], [1.11, 6.16, 2.69], [8.23, 0.02, 6.21], [8.82, 3.15, 8.82], [7.48, 3.0, 0.16], [3.09, 0.52, 9.4], [1.12, 1.87, 6.14], [4.31, 6.58, 0.1], [5.2, 2.9, 3.55], [1.45, 7.54, 9.14], [2.47, 3.87, 0.91], [2.91, 6.97, 6.29], [1.64, 5.26, 6.81], [3.13, 9.54, 3.67], [7.96, 5.87, 2.88], [1.19, 8.1, 0.94], [8.57, 4.62, 7.64], [6.14, 0.53, 4.75], [5.97, 3.95, 9.67], [7.53, 6.75, 0.18], [8.74, 2.95, 3.76], [2.91, 6.09, 2.91], [3.93, 8.98, 2.28], [4.3, 8.47, 5.93]], "Co": [[6.29, 8.82, 6.04], [8.18, 6.7, 7.95], [1.04, 7.37, 7.08], [6.82, 3.38, 7.91], [1.93, 2.04, 0.44], [8.48, 7.85, 5.93], [5.92, 5.93, 8.88], [4.67, 0.6, 0.79], [8.22, 3.71, 1.95], [4.55, 4.77, 3.29], [1.26, 3.69, 5.09], [4.27, 2.41, 9.13], [2.36, 3.99, 8.68], [4.27, 4.65, 0.61], [2.31, 1.49, 4.28], [8.97, 1.4, 7.72], [2.15, 7.94, 2.73], [3.4, 4.97, 5.71], [9.02, 1.69, 0.62], [4.88, 6.77, 6.7], [3.53, 2.66, 2.2], [2.41, 8.73, 5.28], [7.73, 9.15, 8.0], [7.07, 0.46, 1.76], [6.79, 1.39, 6.42], [0.47, 5.68, 8.61], [6.97, 2.0, 3.82], [5.38, 3.38, 5.52]], "Fe": [[2.14, 6.04, 0.83], [4.99, 9.79, 8.06], [0.68, 2.32, 2.63], [4.6, 4.32, 7.72], [3.11, 2.72, 6.45], [9.39, 7.31, 3.59], [9.46, 9.33, 1.78], [4.63, 6.99, 2.06], [2.01, 1.45, 8.0], [4.76, 0.92, 3.15], [0.65, 9.62, 3.84], [6.86, 6.8, 4.41], [9.35, 6.15, 1.35], [2.06, 4.3, 2.94], [8.04, 4.88, 9.55], [6.93, 4.4, 3.93], [7.93, 9.46, 4.05], [9.33, 1.49, 5.0], [0.79, 9.76, 9.32], [6.67, 1.27, 9.24], [6.43, 5.48, 1.56], [5.88, 2.82, 1.6], [2.79, 8.88, 7.73], [0.41, 4.01, 0.54], [1.6, 6.29, 4.73], [4.34, 0.68, 5.74], [6.87, 5.43, 6.49], [0.46, 3.49, 7.31], [0.42, 9.65, 6.51], [9.18, 7.91, 9.62], [3.31, 8.39, 0.25], [9.55, 4.82, 3.66], [3.02, 6.3, 8.31], [8.2, 3.47, 5.8], [7.38, 7.77, 2.08], [5.51, 8.67, 3.83], [4.02, 6.98, 4.41], [2.2, 0.3, 1.77], [9.46, 5.64, 5.99], [6.23, 8.4, 9.82]]}}, "density": {"method": "The volume that VASP's r²SCAN gave after the learned potential's quench.", "known_error": "Against 31 measured amorphous metals it was 3% high on average, and its root-mean-square error in a change was 9%.", "g_per_cm3": 7.4}}